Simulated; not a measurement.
{"series": "CHC(O)CHCO*, on the clean faces of conductors", "what_changes": "the face", "about": "These values are gathered from the members' own records, and the series may have further members that aren't given here. A pair of members is compared in the methods that have both. The methods disagree on it if two put it in opposite orders, each by more than any stated margin, and it's otherwise too close to tell if one is within that margin. Signs are counted likewise. A percentage is null where the mean size is within the margin. Agreement between methods doesn't show that they're right.", "quantities": [{"quantity": "the energy of 4 CH4(g) + 2 H2O(g) → CHC(O)CHCO* + 9 H2(g), in eV", "methods_and_checks": ["Plane-wave PAW DFT. rev-vdW-DF2 made the structures and vibrations, from starts that learned potentials proposed, and r²SCAN+rVV10, optB88-vdW and RPBE are single points on those structures. optB88-vdW is close kin to rev-vdW-DF2, so their agreement shows little, and RPBE has no dispersion, so it binds large fragments too weakly. A star marks what is adsorbed. Each fragment is alone in its cell on a clean face, where a film that grows is crowded and rough. Energies are electronic, with no zero-point energy unless they say so. Against 9 binding energies of H, O and small molecules on Ru, Rh and Ir, derived from measurements, the mean absolute error was 0.33 eV (29% of the mean size) in rev-vdW-DF2, 0.49 (43%) in r²SCAN+rVV10, 0.33 (29%) in optB88-vdW and 0.29 (25%) in RPBE. In rev-vdW-DF2, all of them were too strong. RPBE's error is mostly that of NH₃ and two alkanes, which it binds too weakly or not at all. In rev-vdW-DF2, 7 differences between them of over 0.2 eV (0.61 on average) were 25% off, and 100% had the right sign. So rev-vdW-DF2 missed our pass mark (0.2 eV and 25%, with differences under 50% off and 85% right in sign). Trends between faces are barely tested. No measured case had a halogen, a precursor or a large ligand, or was on Mo or a compound."], "members": [{"member": "Co(0001)", "rev-vdW-DF2": 5.51, "r²SCAN+rVV10": 6.47, "optB88-vdW": 5.52, "RPBE": 7.83}, {"member": "Rh(100)", "rev-vdW-DF2": 4.38, "r²SCAN+rVV10": 4.71, "optB88-vdW": 4.37, "RPBE": 6.49}, {"member": "Ru(10-11)", "rev-vdW-DF2": 3.69, "r²SCAN+rVV10": 4.09, "optB88-vdW": 3.76, "RPBE": 5.95}], "agreement": {"margin": 0.05, "all methods but RPBE": {"on_each_member's_sign": {"agree": 3, "disagree": 0}, "on_each_pair's_order": {"agree": 3, "disagree": 0}}, "all methods": {"on_each_member's_sign": {"agree": 3, "disagree": 0}, "on_each_pair's_order": {"agree": 3, "disagree": 0}}, "r²SCAN+rVV10 against rev-vdW-DF2": {"on_each_member's_sign": {"agree": 3, "disagree": 0}, "on_each_pair's_order": {"agree": 3, "disagree": 0}, "mean_difference": 0.563, "mean_absolute_difference_as_percent_of_the_mean_size": 12.4, "mean_absolute_difference_in_changes_between_members_as_percent_of_their_mean_size": 34.6}, "optB88-vdW against rev-vdW-DF2": {"on_each_member's_sign": {"agree": 3, "disagree": 0}, "on_each_pair's_order": {"agree": 3, "disagree": 0}, "mean_difference": 0.0233, "mean_absolute_difference_as_percent_of_the_mean_size": 0.7, "mean_absolute_difference_in_changes_between_members_as_percent_of_their_mean_size": 4.4}, "RPBE against rev-vdW-DF2": {"on_each_member's_sign": {"agree": 3, "disagree": 0}, "on_each_pair's_order": {"agree": 3, "disagree": 0}, "mean_difference": 2.23, "mean_absolute_difference_as_percent_of_the_mean_size": 49.3, "mean_absolute_difference_in_changes_between_members_as_percent_of_their_mean_size": 11.5}}}]}